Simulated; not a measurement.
{"property": "core-level binding energies and their shifts (XPS)", "surface": "bare Co(0001)", "species": "MoO2Cl2 (dichlorodioxomolybdenum), adsorbed whole. Its Mo is bonded to 1 Co of the surface; 1 of its O is bonded to 3 Co of the surface; 1 of its Cl is bonded to 2 Co of the surface; 1 of its O is bonded to 1 Co of the surface.", "structure_from": "r²SCAN+rVV10 in our DFT code relaxed it, after a search with a learned potential. It's the lowest structure found in which the adsorbate stays whole, but the search also met a lower product of a reaction. In that functional it lies at -2.76 eV from the clean slab and the free adsorbate.", "series": ["Core levels after adsorption of compounds of Mo on bare Co(0001), changing the ligands", "Core levels after adsorption of MoO2Cl2 on the close-packed faces of bare metals, changing the metal", "Core levels after adsorption of MoO2Cl2 on the metals, nitrides and oxides that meet in selective deposition, changing the surface"], "slab": "The slab was cut from the bulk crystal, with 4 atomic layers. The lowest 2 are held at the bulk's places. Here its cell has 64 Co, Mo, 2 O and 2 Cl in all, on 0.84 nm², which makes 1.19 of the added species per nm².", "definition": "A binding energy is the energy that takes one electron out of that atom's core shell, with the other electrons relaxed and the nuclei held, as in the main line of an X-ray photoelectron spectrum (XPS). It counts from the Fermi level. For a shift from a gas, the clean face's work function is added. A shift is this line less the other, so that a positive one is a higher binding energy. Its initial-state part is the change in the depth of the shell's Kohn–Sham level without a hole, and its final-state part is the rest, which is negative where the hole is better screened. Satellites, multiplets and vibrations are left out.", "method": "Plane-wave PAW DFT in VASP 6.6.1, in r²SCAN, RPBE and PBEsol, all on that one structure, with a cutoff of 450 eV, real-space projectors, Gaussian smearing of 0.15 eV, a shifted 3×3 mesh, and the Coulomb kernel cut off across the vacuum. The PAW files are Co, Mo_sv, O and Cl_GW. Each energy is the difference of two self-consistent total energies, with and without the hole (ΔSCF). The hole is spherical and has no spin, and the rest of the core is frozen. The runs are spin-polarised, with a free moment. The electron goes to the Fermi level. Our own classical correction, for a charge and its mirror image with the calculated dipole, takes out the repulsion of the hole's periodic images. Charges are Bader's, from critic2, and count the hole's own. They're only a rough guide to a shift, since a hole makes its atom's basin swell, and the border between two atoms of one element moves easily. So a species' gain of Bader electrons overstates what the hole draws from the slab, most of all where its atom is bonded to the surface. A bond here is a distance within about 0.4 Å of the sum of two covalent radii.", "scale": "The calculation gives only differences, so each functional is made to match one measured line of each element, which no shift depends on: Mo 3d5/2 at 227.9 eV from the Fermi level in molybdenum (as given by the X-Ray Data Booklet); Cl 2p3/2 at 207.39 eV in HCl gas (as given by Beach, 1985); O 1s at 539.9 eV in H2O gas (as given by Ozaki et al., 2016); Co 2p3/2 at 778.06 eV from the Fermi level in CoTe₂ (as given by Shelke et al., 2025).", "known_errors": "Our lab check was on faces of metals, clean and with atoms or small molecules. r²SCAN missed 19 measured shifts of the substrate's own top atoms by 0.07 eV on average, or 20% of their mean size (RPBE by 0.06 eV and PBEsol by 0.06 eV), and by 0.1 at most, and had the right sign in 15 of the 15 of 0.2 eV or more. It missed 34 binding energies by 0.20 eV on average, or 0.05% (RPBE by 0.26 eV and PBEsol by 0.27 eV), and by 0.7 at most. In a change of those from one species or surface to another it missed by 0.29 eV, or 23% of the changes' mean size. That met our own marks. It had no case like this one, with such a species on this sort of substrate, so these values' errors may be larger. A transition metal's own line in a compound is less sure: r²SCAN missed 6 measured shifts of Ti, Cr, Fe and Co between gases by 0.45 eV on average, or 18% (HSE06 by 0.30 eV). The scale of Mo and Co is set in a metallic crystal, and carries over to other materials less well. On such scales r²SCAN's binding energies of gases were off from measurements by -0.1 to +0.1 eV for Sn, -1.2 to -0.3 eV for Ti, -1.1 to -0.3 eV for Cr, +0.3 to +0.4 eV for Fe and +0.2 to +0.9 eV for Co (at most 0.3%), and no other element was tested. A distance between such a line and another element's has that error too, and shifts between like compounds should be surer. On the molecules by which we chose the PAW files, r²SCAN's shifts differed on average from those of all-electron PySCF, whose whole core relaxes, by 0.17 eV for Mo (3%; 4 molecules; 0.04 eV in the final-state part alone), 0.09 eV for Cl (3%; 7 molecules; 0.03 eV in the final-state part alone), 0.03 eV for O (2%; 8 molecules; 0.05 eV in the final-state part alone) and 0.04 eV for Co (5%; 2 molecules; 0.17 eV in the final-state part alone). In tests on Al, Cu or Ru, a line moved by 0.02 eV on average and 0.07 at most with the holes twice as far apart, at the same coverage (6 holes, in PBEsol); by 0.01 eV on average and 0.02 at most with a finer k-mesh (6 holes, in PBEsol); by 0.04 eV on average and 0.14 at most with a cutoff of 600 eV and exact projectors (6 holes, in r²SCAN). At the top of a tall species the holes' distance moved one by 0.11 eV. No thicker slab of a metal was tested. No shift of a surface species from a free molecule was checked against measurements, and such a one also has the error of the face's vacuum level. The lines are for this coverage, and include the field of the species in the other cells. In three PBEsol tests outside metals, a quarter of the coverage moved a line by 0.14 to 0.37 eV, or 14 to 27% of the species' change to the vacuum level. A line also depends on its structure: bonds 0.02 Å shorter moved one molecule's Hf 4f by 0.22 eV.", "doubts_on_the_structure": ["It counts as whole, but has 1 Mo–Cl bond stretched by over 18%, and so has gone part of the way to a reaction."], "substrate": {"about": "Its own lines are of a hole in a supercell of 36 atoms of the bulk crystal, at the slab's calculated lattice. The scales' crystals have lattices of their own, so even a pure metal's line can differ a little from the one that sets its scale.", "binding_energy_eV": {"Co 2p3/2": {"r²SCAN": 778.42, "RPBE": 778.29, "PBEsol": 778.35}}, "clean_face's_work_function_eV": {"r²SCAN": 5.01, "RPBE": 4.78, "PBEsol": 5.1}, "work_function_with_the_species_in_r²SCAN_eV": 5.15}, "lines": [{"line": "Mo 3d5/2", "atom": "Mo1", "which_is": "Mo in MoO2Cl2, bonded to 2 O and 2 Cl, and to Co of the surface", "atoms_like_it_with_itself": 1, "bond_lengths_ang": {"O": [1.75, 1.91], "Cl": [2.3, 2.66], "surface Co": [2.36]}, "height_over_the_clean_face's_outermost_heavy_atom_ang": 2.0, "doubt": "The atom has a moment, so its measured line is split by the hole's spin, and this is only about the mean of those parts.", "binding_energy_eV": {"r²SCAN": 229.27, "RPBE": 229.2, "PBEsol": 229.2}, "shifts": [{"from": "free MoO2Cl2's Mo bonded to 2 O and 2 Cl", "eV": {"r²SCAN": -5.33, "RPBE": -5.17, "PBEsol": -4.84}, "initial-state_part_in_r²SCAN_eV": -1.31, "final-state_part_in_r²SCAN_eV": -4.02}], "in_r²SCAN": {"bader_charge_without_and_with_the_hole_e": [1.8, 1.39], "species'_gain_of_bader_electrons_with_the_hole": 1.2, "moment_without_and_with_the_hole_muB": [-0.53, -1.14], "correction_for_the_hole's_images_already_included_eV": -0.01}}, {"line": "Cl 2p3/2", "atom": "Cl2", "which_is": "Cl in MoO2Cl2, bonded to Mo, and to 2 Co of the surface", "atoms_like_it_with_itself": 1, "bond_lengths_ang": {"Mo": [2.66], "surface Co": [2.36, 2.39]}, "height_over_the_clean_face's_outermost_heavy_atom_ang": 2.0, "binding_energy_eV": {"r²SCAN": 198.7, "RPBE": 198.71, "PBEsol": 198.74}, "shifts": [{"from": "free MoO2Cl2's Cl bonded to Mo", "eV": {"r²SCAN": -2.83, "RPBE": -2.94, "PBEsol": -2.72}, "initial-state_part_in_r²SCAN_eV": 0.14, "final-state_part_in_r²SCAN_eV": -2.97}], "in_r²SCAN": {"bader_charge_without_and_with_the_hole_e": [-0.55, -0.05], "species'_gain_of_bader_electrons_with_the_hole": 0.62, "correction_for_the_hole's_images_already_included_eV": -0.01}}, {"line": "O 1s", "atom": "O3", "which_is": "O in MoO2Cl2, bonded to Mo, and to 3 Co of the surface", "atoms_like_it_with_itself": 1, "bond_lengths_ang": {"Mo": [1.91], "surface Co": [1.97, 2.08, 2.1]}, "height_over_the_clean_face's_outermost_heavy_atom_ang": 1.5, "binding_energy_eV": {"r²SCAN": 530.42, "RPBE": 530.53, "PBEsol": 530.76}, "shifts": [{"from": "free MoO2Cl2's O bonded to Mo", "eV": {"r²SCAN": -2.96, "RPBE": -2.93, "PBEsol": -2.6}, "initial-state_part_in_r²SCAN_eV": 0.02, "final-state_part_in_r²SCAN_eV": -2.98}], "in_r²SCAN": {"bader_charge_without_and_with_the_hole_e": [-1.04, -0.73], "species'_gain_of_bader_electrons_with_the_hole": 0.77, "correction_for_the_hole's_images_already_included_eV": 0.0}}, {"line": "O 1s", "atom": "O4", "which_is": "O in MoO2Cl2, bonded to Mo, and to Co of the surface", "atoms_like_it_with_itself": 1, "bond_lengths_ang": {"Mo": [1.75], "surface Co": [2.05]}, "height_over_the_clean_face's_outermost_heavy_atom_ang": 2.2, "binding_energy_eV": {"r²SCAN": 530.01, "RPBE": 530.07, "PBEsol": 530.25}, "shifts": [{"from": "free MoO2Cl2's O bonded to Mo", "eV": {"r²SCAN": -3.36, "RPBE": -3.4, "PBEsol": -3.11}, "initial-state_part_in_r²SCAN_eV": -0.23, "final-state_part_in_r²SCAN_eV": -3.13}], "in_r²SCAN": {"bader_charge_without_and_with_the_hole_e": [-0.89, -0.66], "species'_gain_of_bader_electrons_with_the_hole": 0.89, "correction_for_the_hole's_images_already_included_eV": 0.0}}, {"line": "Cl 2p3/2", "atom": "Cl5", "which_is": "Cl in MoO2Cl2, bonded to Mo", "atoms_like_it_with_itself": 1, "bond_lengths_ang": {"Mo": [2.3]}, "height_over_the_clean_face's_outermost_heavy_atom_ang": 3.7, "binding_energy_eV": {"r²SCAN": 197.9, "RPBE": 198.11, "PBEsol": 198.11}, "shifts": [{"from": "free MoO2Cl2's Cl bonded to Mo", "eV": {"r²SCAN": -3.63, "RPBE": -3.54, "PBEsol": -3.36}, "initial-state_part_in_r²SCAN_eV": -1.13, "final-state_part_in_r²SCAN_eV": -2.5}], "in_r²SCAN": {"bader_charge_without_and_with_the_hole_e": [-0.53, 0.04], "species'_gain_of_bader_electrons_with_the_hole": 0.77, "correction_for_the_hole's_images_already_included_eV": -0.18}}, {"line": "Co 2p3/2", "atom": "Co6", "which_is": "surface Co bonded to 9 Co, and to O of the species", "atoms_like_it_with_itself": 4, "bond_lengths_ang": {"Co": "2.44 to 2.52", "species O": [2.08]}, "height_over_the_clean_face's_outermost_heavy_atom_ang": 0.1, "doubt": "The atom has a moment, so its measured line is split by the hole's spin, and this is only about the mean of those parts.", "binding_energy_eV": {"r²SCAN": 778.32, "RPBE": 778.12, "PBEsol": 778.17}, "shifts": [{"from": "the substrate's own line", "eV": {"r²SCAN": -0.09, "RPBE": -0.17, "PBEsol": -0.18}, "initial-state_part_in_r²SCAN_eV": -0.11, "final-state_part_in_r²SCAN_eV": 0.02}], "in_r²SCAN": {"bader_charge_without_and_with_the_hole_e": [0.16, 0.03], "moment_without_and_with_the_hole_muB": [1.87, 0.52], "correction_for_the_hole's_images_already_included_eV": 0.0}}, {"line": "Co 2p3/2", "atom": "Co7", "which_is": "surface Co bonded to 9 Co, and to Mo of the species", "atoms_like_it_with_itself": 1, "bond_lengths_ang": {"Co": "2.34 to 2.59", "species Mo": [2.36]}, "height_over_the_clean_face's_outermost_heavy_atom_ang": -0.1, "doubt": "The atom has a moment, so its measured line is split by the hole's spin, and this is only about the mean of those parts.", "binding_energy_eV": {"r²SCAN": 778.43, "RPBE": 778.28, "PBEsol": 778.32}, "shifts": [{"from": "the substrate's own line", "eV": {"r²SCAN": 0.02, "RPBE": -0.01, "PBEsol": -0.03}, "initial-state_part_in_r²SCAN_eV": 0.01, "final-state_part_in_r²SCAN_eV": 0.01}], "in_r²SCAN": {"bader_charge_without_and_with_the_hole_e": [-0.12, -0.19], "moment_without_and_with_the_hole_muB": [1.6, 0.3], "correction_for_the_hole's_images_already_included_eV": 0.0}}, {"line": "Co 2p3/2", "atom": "Co8", "which_is": "surface Co bonded to 9 Co, and to Cl of the species", "atoms_like_it_with_itself": 2, "bond_lengths_ang": {"Co": "2.40 to 2.53", "species Cl": [2.39]}, "height_over_the_clean_face's_outermost_heavy_atom_ang": 0.1, "doubt": "The atom has a moment, so its measured line is split by the hole's spin, and this is only about the mean of those parts.", "binding_energy_eV": {"r²SCAN": 778.24, "RPBE": 778.08, "PBEsol": 778.13}, "shifts": [{"from": "the substrate's own line", "eV": {"r²SCAN": -0.17, "RPBE": -0.22, "PBEsol": -0.22}, "initial-state_part_in_r²SCAN_eV": -0.21, "final-state_part_in_r²SCAN_eV": 0.04}], "in_r²SCAN": {"bader_charge_without_and_with_the_hole_e": [0.11, 0.0], "moment_without_and_with_the_hole_muB": [1.84, 0.51], "correction_for_the_hole's_images_already_included_eV": 0.0}}], "agreement_of_the_functionals": {"shifts_whose_sign_they_agree_on": 6, "shifts_whose_sign_they_disagree_on": 0, "other_shifts_within_0.1_eV_of_zero_in_one_or_more": 2, "their_mean_span": "0.23 eV, or 10% of the shifts' mean size"}, "clean_face's_top_atoms'_binding_energies_in_r²SCAN_eV": ["Co bonded to 9 Co, 0.0 Å deep: 778.28", "Co bonded to 12 Co, 1.9 Å deep: 778.47"], "structure": {"about": "In Å, with z along the outward normal. The atoms with lines are numbered, and the rest of the species and the slab's nearest atoms follow.", "cell_ang": [[9.853, 0.0, 0.0], [-4.927, 8.533, 0.0], [0.0, 0.0, 20.0]], "atoms": ["Mo1 0.00 0.00 0.00", "Cl2 2.48 0.96 0.02", "O3 -1.42 -1.14 -0.56", "O4 -0.57 1.65 0.14", "Cl5 0.73 -1.36 1.70", "Co6 -0.21 -2.07 -1.96", "Co7 1.07 0.02 -2.11", "Co8 3.50 0.04 -1.93", "Co -1.53 0.07 -2.10", "Co -0.29 2.19 -1.82", "Co -2.73 -2.08 -1.92", "Co 0.98 -1.37 -3.98", "Co 2.25 0.80 -3.97", "Co 2.24 2.23 -1.96", "Co -0.23 0.80 -3.94", "Co 5.89 0.08 -2.08", "Co 2.24 -2.10 -2.04", "Co 4.69 -2.07 -2.06", "Co -0.25 -3.49 -3.95", "Co 0.99 -4.19 -2.04", "Co 4.67 0.78 -3.96", "Co 3.45 -1.34 -3.95", "Co -1.47 -1.37 -3.96", "Co 4.71 2.22 -2.07", "Co -1.47 -4.21 -2.05", "Co 7.13 2.20 -2.07", "Co 0.98 2.89 -3.92", "Co 5.93 -1.36 -3.95", "Co 2.23 -3.49 -3.97", "Co -2.71 -3.48 -3.95", "Co -1.49 -5.61 -3.96", "Co 3.47 -4.20 -2.05"]}, "run_times": ["the ground state of a slab in VASP, in PBEsol and then RPBE and then r²SCAN (69 atoms): 3,640 s on 16 vCPUs (AMD EPYC).", "a core hole of a slab in VASP, in PBEsol and then RPBE and then r²SCAN, 8 runs (69 atoms): 4,503 to 9,568 s each on 16 vCPUs (AMD EPYC, Intel Xeon)."]}